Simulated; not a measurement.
{"formula": "Zr3O3N2", "space_group": "Cm", "property": "refractive index and optical absorption", "method": {"name": "r²SCAN by independent particles, moved to HSE06's gap, without excitons, local fields, phonons or spin–orbit coupling", "program": "dft", "known_error": "In our tests on 54 crystals with direct gaps over 1.2 eV, it missed the refractive index measured below the gap by 3% on average, while Abbe numbers were about a quarter too high, and absorption near the edge was often only half the measured."}, "notes": ["The onsets share the error of HSE06's gap. In our tests on 150 semiconductors to which it gave 1 to 4 eV, HSE06 missed the measured gap by 0.3 eV on average, and was up to about 1 eV too narrow in ionic ones.", "The remaining notes are on the crystal's structure and ground state.", "The gap in r²SCAN is typically 20 to 30% too narrow, by our tests."], "caution": "Some of these results are doubtful; see the notes after them.", "structure": {"cell": {"a": 10.598, "b": 4.053, "c": 10.655, "beta": 90.39}, "sites": [["Zr", "2a", 0, 0, 0], ["Zr", "2a", 0.0025, 0, 0.3707], ["Zr", "2a", 0.0472, 0, 0.6823], ["Zr", "2a", 0.665, 0, 0.1903], ["Zr", "2a", 0.7147, 0, 0.4939], ["Zr", "2a", 0.7172, 0, 0.8711], ["O", "2a", 0.5504, 0, 0.0058], ["O", "2a", 0.6103, 0, 0.6866], ["O", "2a", 0.8093, 0, 0.0461], ["O", "2a", 0.8124, 0, 0.3188], ["O", "2a", 0.8975, 0, 0.8156], ["O", "2a", 0.9018, 0, 0.5502], ["N", "2a", 0.0934, 0, 0.1784], ["N", "2a", 0.153, 0, 0.8607], ["N", "2a", 0.1578, 0, 0.5159], ["N", "2a", 0.5596, 0, 0.3595]], "relaxed_in": "r²SCAN", "starting_structure": "a calculated one from the Materials Project"}, "values": {"refractive_index_at_long_wavelengths": 2.26, "electronic_permittivity": 5.09, "refractive_index_at_589_nm": 2.33, "refractive_index_at_589_nm_by_polarisation": {"at 6° from a": 2.24, "nearly perpendicular to the ab plane": 2.32, "along b": 2.44}, "birefringence_at_long_wavelengths": 0.166, "birefringence_at_589_nm": 0.206, "abbe_number": 22, "onset_of_direct_absorption_at_1_per_μm_eV": 4.12, "onset_above_band_gap_eV": 0.24, "onset_of_direct_absorption_at_10_per_μm_eV": 4.16, "direct_absorption_at_589_nm_per_μm": 0, "efficiency_of_an_ideal_solar_cell_0.5_μm_thick_by_direct_absorption_percent": 0.0}, "ground_state": {"method": "r²SCAN", "program": "dft", "energy_above_hull_meV_per_atom": 3, "magnetic_order": "none"}, "notes_on_the_results": {"notes": ["Every transition is moved up by 0.80 eV, which makes the least direct gap 4.12 eV, as in HSE06. The band gap in HSE06 is 3.88 eV, and without phonons nothing is absorbed between the two.", "The transition across r²SCAN's least direct gap, at Γ, is weak: its Kane energy 2|p|²/m is 0.94 eV, as a mean over polarisations. The first transition at that point whose mean Kane energy is 1 eV or more lies 0.05 eV higher. But absorption is strong just above that gap, so the transition across the least direct gap doesn't describe the edge.", "Some polarisation reaches 1 per μm at 4.12 eV, and at 4.80 eV all of them do, a spread of 0.68 eV.", "Up to 11 eV, the mean ε₂, smoothed, has peaks of 2.0 at 4.3 eV, 6.7 at 6.0 eV, 6.7 at 6.9 eV and 6.7 at 10.0 eV."]}, "run_times": {"this_property": ["HSE06 single point with band energies (16 atoms, 24 k-points, bands at 4 k-points): 48 s on 16 vCPUs (AMD EPYC).", "r²SCAN single point with independent-particle optics, 2 runs (16 atoms, 80 k-points): 20 s (1 k-point for the optics, 56 empty bands) and 11 min (79 empty bands) on 4 vCPUs (AMD EPYC).", "Together these used 57 vCPU-minutes."]}}